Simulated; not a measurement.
{"formula": "LaAg3Ga3", "space_group": "P2_1/m", "property": "relaxed structure and formation energy", "method": {"name": "r²SCAN", "program": "dft", "known_error": "On alloys and other crystals with few anions or none in our tests, it missed measured formation enthalpies by 0.05 eV per atom and volumes by 1.5% on average. Its competing phases and elements may have used any of our builds. Put on one zero, their energies agreed within 0.13 meV per atom in nine of ten, but about one magnetic run in fifty ended in another state."}, "notes": ["The hull is built from a list of measured and predicted phases of these elements, in the same method. Most of those were relaxed by a learned potential and then loosely by DFT, which in a few left the potential's cell as it was.", "In our tests the cohesive energies of 22 transition metals missed by 0.4 eV per atom on average, and a compound carries its elements' errors in proportion.", "The states at the Fermi level are averaged over about 0.1 eV.", "A label such as Ag1 counts that element's sites, in the structure's order.", "The formation energy is relative to double hcp La, fcc Ag and α-Ga.", "Our list of phases has no other structure of this formula, so none was compared."], "values": {"formation_energy_eV_per_atom": -0.325, "energy_above_hull_meV_per_atom": 83, "cohesive_energy_eV_per_atom": 3.33, "band_gap_eV": 0.0, "states_at_fermi_level_per_eV_per_atom": 0.37, "unenhanced_sommerfeld_coefficient_mJ_per_K2_per_mol_of_atoms": 0.86, "density_g_per_cm3": 8.0, "volume_Å3_per_atom": 19.91, "magnetic_order": "none", "dimensions_of_bonding": 3, "is_polar": false, "nearest_neighbours_Å": {"Ga–Ga": 2.57, "Ag–Ga": 2.6, "La–Ga": 3.26}, "neighbours": {"La": "8 Ga at 3.26 to 3.62 Å and 8 Ag at 3.34 to 3.63 Å", "Ag1": "4 Ga (2 at 2.60, 1 at 2.61 and 1 at 3.27 Å), 3 Ag (1 at 2.79 and 2 at 2.89 Å) and 3 La (2 at 3.34 and 1 at 3.46 Å)", "Ag2": "5 Ga at 2.60 to 2.80 Å, 4 Ag (2 at 3.10 and 2 at 3.15 Å) and 3 La (2 at 3.41 and 1 at 3.61 Å)", "Ag3": "6 Ga at 2.64 to 3.05 Å, 5 Ag (1 at 2.79, 2 at 2.89 and 2 at 3.10 Å) and 2 La at 3.56 and 3.63 Å", "Ga1": "3 Ga (1 at 2.57 and 2 at 2.69 Å), 4 Ag (1 at 2.61, 1 at 2.64 and 2 at 3.05 Å) and 3 La (2 at 3.26 and 1 at 3.62 Å) [2 more Ga at 3.42 Å]", "Ga2": "7 Ag at 2.60 to 3.27 Å and 3 La (2 at 3.26 and 1 at 3.47 Å)", "Ga3": "3 Ga (1 at 2.57 and 2 at 2.69 Å), 4 Ag (1 at 2.60, 1 at 2.64 and 2 at 2.80 Å) and 2 La at 3.27 Å"}, "lowest_mixture_of_other_formulas": [{"formula": "LaAgGa3", "space_group": "I-4m2", "share_of_atoms": 0.714, "formation_energy_eV_per_atom": -0.572, "structure_is_by_analogy": true}, {"formula": "Ag", "share_of_atoms": 0.286}], "energy_above_that_mixture_meV_per_atom": 83}, "structure": {"cell": {"a": 7.095, "b": 4.421, "c": 9.488, "beta": 110.48}, "sites": [["La", "2e", 0.1144, 0.25, 0.2482], ["Ag", "2e", 0.2423, 0.25, 0.9283], ["Ag", "2e", 0.4985, 0.25, 0.6179], ["Ag", "2e", 0.5896, 0.25, 0.184], ["Ga", "2e", 0.1356, 0.25, 0.6353], ["Ga", "2e", 0.6979, 0.25, 0.9183], ["Ga", "2e", 0.7574, 0.25, 0.4801]], "relaxed_in": "r²SCAN", "before_relaxation": {"source": "a calculated one from the Alexandria database", "space_group": "P2_1/m", "cell": {"a": 6.915, "b": 4.535, "c": 9.603, "beta": 110.2}, "sites": [["La", "2e", 0.1293, 0.25, 0.2711], ["Ag", "2e", 0.1887, 0.25, 0.9317], ["Ag", "2e", 0.5032, 0.25, 0.6209], ["Ag", "2e", 0.5857, 0.25, 0.1595], ["Ga", "2e", 0.1336, 0.25, 0.6432], ["Ga", "2e", 0.7241, 0.25, 0.9165], ["Ga", "2e", 0.7475, 0.25, 0.4601]]}}, "notes_on_the_results": {"notes": ["DFT reaches this structure both by itself and after a learned potential has taken the relaxation's first steps. No distortion of lower symmetry was looked for, except any that an order of spins or orbitals brings, so the crystal may be unstable against one.", "No lower state came from starting with parallel or opposed spins."]}, "run_times": {"relaxation_and_ground_state": ["The learned potential PET-MAD, first guess at the structure, which DFT may not use (14 atoms): 12 s on 4 vCPUs (AMD EPYC).", "r²SCAN single point, 5 runs (14 atoms): from 14 s (120 k-points, light settings) to 29 s (36 k-points, spin-polarised) on 4 vCPUs, summing to 95 s.", "r²SCAN single point, 9 runs: from 9 s (14 atoms, 120 k-points, spin-polarised, light settings) to 69 s (28 atoms, 60 k-points, spin-polarised, light settings) on 16 vCPUs, summing to 3.9 min.", "r²SCAN relaxation, 2 runs (14 atoms): 18 s (140 k-points, 9 steps) and 20 s (60 k-points, 8 steps) on 16 vCPUs.", "r²SCAN single point with band energies (14 atoms, 168 k-points, bands at 234 k-points): 31 s on 16 vCPUs (Intel Xeon).", "Together these used 88 vCPU-minutes."]}}